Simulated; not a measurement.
{"formula": "SrCuAl", "space_group": "P4/nmm", "property": "electric field gradients and quadrupole couplings", "method": {"name": "r²SCAN", "program": "dft", "known_error": "In our tests on 74 crystals, 83 quadrupole couplings of various elements lay typically 10% from the measured ones, and within 25% four times in five, though small ones can be far off."}, "notes": ["The gradients are for atoms at rest. Vzz is the tensor's principal value of largest size. A coupling is the size of eQVzz/h, for the isotope's tabulated quadrupole moment Q (Stone, IAEA, INDC(NDS)-0833, 2021)."], "caution": "Some of these results are doubtful; see the notes after them.", "values": {"sites": {"Sr": {"Vzz_1e21_V_per_m2": 2.77, "asymmetry": 0.0, "isotope": "87Sr", "quadrupole_coupling_size_MHz": 20.4, "highest_NQR_line_MHz": 3.41}, "Cu": {"Vzz_1e21_V_per_m2": 0.99, "asymmetry": 0.0, "Vzz_axis": "along c", "isotope": "63Cu", "quadrupole_coupling_size_MHz": 5.27, "highest_NQR_line_MHz": 2.63}, "Al": {"Vzz_1e21_V_per_m2": -0.57, "asymmetry": 0.0, "isotope": "27Al", "quadrupole_coupling_size_MHz": 2.03, "highest_NQR_line_MHz": 0.608}}}, "structure": {"origin_choice": 2, "cell": {"a": 4.213, "c": 8.321}, "sites": [["Sr", "2c", 0.25, 0.25, 0.319], ["Cu", "2c", 0.25, 0.25, 0.8372], ["Al", "2a", 0.75, 0.25, 0]], "relaxed_in": "r²SCAN", "starting_structure": "a calculated one from the Alexandria database"}, "ground_state": {"method": "r²SCAN", "program": "dft", "energy_above_hull_meV_per_atom": 54, "magnetic_order": "none"}, "notes_on_the_results": {"notes": ["At Cu, a coarser mesh of k-points changes the gradient by 7%.", "By Löwdin's projections, Cu's d orbitals hold 9.72 electrons, and dxy + dx²−y² − (dxz + dyz)/2 − dz² is −0.03, with z along the axis of Vzz. These counts move charge from anions to cations, so they compare only between sites with like neighbours, and to about 0.03 electron. A positive imbalance makes Vzz more positive, but uneven p orbitals, which aren't counted, often outweigh it.", "At Sr and Al, a coarser mesh of k-points may change the gradient by up to a quarter, or by 0.04 × 10²¹ V/m² where it is small."]}, "run_times": {"this_property": ["r²SCAN single point with electric field gradients (6 atoms, 2,700 k-points): 7 s on 16 vCPUs (AMD EPYC).", "r²SCAN single point with electric field gradients (6 atoms, 1,210 k-points): 16 s on 4 vCPUs (AMD EPYC).", "r²SCAN single point (6 atoms, 576 k-points): 13 s on 4 vCPUs (AMD EPYC).", "Together these used 3.8 vCPU-minutes."]}}